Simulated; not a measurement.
{"formula": "InAlI4", "space_group": "P2_1/m", "property": "Bader charges", "method": {"name": "r²SCAN+rVV10, with Bader's analysis of the density", "program": "our DFT code", "known_error": "In our tests on over 100 crystals, our DFT code's and VASP's mean charges of an element differed by 0.01 e in the median, and by about 0.3 e at most, in perchlorates, where our DFT code's match a calculation with all the electrons."}, "notes": ["A Bader charge is not an oxidation state: in a salt it's usually smaller, and in an alloy it also counts how the atoms share the space.", "Our own script averages the atoms' charges, and gives any maximum of the density on a bond between two like atoms of a non-metal or metalloid to those atoms.", "The values leave out spin–orbit coupling.", "The remaining notes are on the crystal's structure and ground state.", "The gap of a halide in r²SCAN+rVV10 is typically 25 to 35% too narrow, by our tests.", "With spin–orbit coupling a gap in r²SCAN+rVV10 is usually too narrow, so it needn't be nearer the real one than the gap without."], "caution": "The crystal's structure or ground state is in some doubt; see the notes after the results.", "values": {"mean_charges_e": {"In": 0.68, "Al": 2.19, "I": -0.72}, "mean_basin_volumes_Å3": {"In": 32.9, "Al": 6.7, "I": 50.8}}, "structure": {"cell": {"a": 7.081, "b": 11.661, "c": 12.005, "beta": 96.15}, "sites": [["In", "4f", 0.0924, 0.0186, 0.2985], ["Al", "2e", 0.0675, 0.25, 0.0272], ["Al", "2e", 0.2777, 0.25, 0.5572], ["I", "2e", 0.3993, 0.25, 0.3631], ["I", "2e", 0.8271, 0.25, 0.1719], ["I", "2e", 0.8826, 0.25, 0.8333], ["I", "2e", 0.9169, 0.25, 0.5117], ["I", "4f", 0.2741, 0.0718, 0.0525], ["I", "4f", 0.3873, 0.0693, 0.6633]], "relaxed_in": "r²SCAN+rVV10", "starting_structure": "a calculated one from the Materials Project"}, "ground_state": {"method": "r²SCAN+rVV10", "program": "our DFT code", "energy_above_hull_meV_per_atom": 0, "magnetic_order": "none"}, "notes_on_the_results": {"notes": ["The remaining notes are on the crystal's structure and ground state.", "The ground state's band edges weren't searched for again with spin–orbit coupling, so its gap with that may be too wide."]}, "run_times": {"this_property": ["Our DFT code, r²SCAN+rVV10 single point with Bader charges (24 atoms, 54 k-points): 46 s on 16 vCPUs (AMD EPYC)."]}}